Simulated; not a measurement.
{"formula": "Mn3NiIr12", "space_group": "P4/mmm", "property": "orbital make-up of the electronic states", "method": {"name": "r²SCAN, with Löwdin's projections of the states", "program": "our DFT code", "known_error": "In our tests on 61 crystals, our DFT code and VASP agreed within 0.05 eV on a centre and 1 point on a share nine times in ten, but another choice of orbitals often changes a share by 10 to 60% of itself, and typically moves a centre by 0.1 eV, or by 0.3 for an early metal's d and 0.7 for a metal's p."}, "notes": ["Our DFT code projects the states on free atoms' orbitals, made orthogonal by Löwdin's method, and our own script averages over energy, so counts and shares are approximate.", "A shell's centre is the mean energy of the middle 80% of its filled states, over all its element's atoms, and its marks are the means around their 10% and 90% points. Its count includes its share of the bonds, so a formally empty shell has one too.", "Energies are from the Fermi level, and states are counted down to −12 eV. A shell may have gaps between its marks, so its centre is a mean and needn't be a level. Weight in a distant band can pull a mark far out, and the centre too.", "Densities of states are of both spins, and are converged to about 5%, except beside narrow peaks and in dips. Those at the Fermi level are averaged over about 0.1 eV, so beside a steep edge they take in its tail.", "The rest of the states lies in shells that aren't named, such as most elements' outer s, or in no orbital, as between the atoms. Most metals' empty p shells aren't projected on, so their neighbours' counts and shares take in part of that weight.", "These states are calculated without spin–orbit coupling, which would split Ir 5d.", "The remaining notes are on the crystal's structure and ground state.", "r²SCAN can give a metal moments that are too large, or that the real one lacks, and can choose the wrong order."], "values": {"filled_shells": {"Mn 3d": {"electrons_per_atom": 5.6, "centre_eV": -2.95, "lower_mark_eV": -5.6, "upper_mark_eV": -0.9}, "Ni 3d": {"electrons_per_atom": 8.7, "centre_eV": -2.6, "lower_mark_eV": -4.8, "upper_mark_eV": -1.0}, "Ir 5d": {"electrons_per_atom": 7.9, "centre_eV": -3.61, "lower_mark_eV": -6.4, "upper_mark_eV": -0.8}}, "states_at_the_fermi_level_per_eV_per_atom": 0.9, "mean_states_per_eV_per_atom_in_ranges_from_the_fermi_level": {"−1.5 to 0 eV": 1.07, "−0.3 to 0 eV": 0.92, "0 to 0.3 eV": 0.97, "0 to 1.5 eV": 0.78}, "shares_at_the_fermi_level_percent": {"Ir 5d": 76, "Mn 3d": 12, "Ni 3d": 4, "the rest": 8}, "states_at_the_fermi_level_per_eV_per_atom_of_its_element": {"Mn 3d": 0.57, "Ni 3d": 0.57, "Ir 5d": 0.92}}, "structure": {"cell": {"a": 3.808, "c": 15.252}, "sites": [["Mn", "1a", 0, 0, 0], ["Mn", "2g", 0, 0, 0.2529], ["Ni", "1b", 0, 0, 0.5], ["Ir", "1c", 0.5, 0.5, 0], ["Ir", "1d", 0.5, 0.5, 0.5], ["Ir", "2h", 0.5, 0.5, 0.2506], ["Ir", "4i", 0, 0.5, 0.1259], ["Ir", "4i", 0, 0.5, 0.3765]], "relaxed_in": "r²SCAN", "starting_structure": "a calculated one from the Alexandria database"}, "ground_state": {"method": "r²SCAN", "program": "our DFT code", "energy_above_hull_meV_per_atom": 43, "magnetic_order": "ferrimagnetic"}, "notes_on_the_results": {"notes": ["Within 1.5 eV of the Fermi level the density of states, per eV and atom and averaged over about 0.1 eV, is highest (1.30) at the lower end of that range. Within 1.5 eV of the Fermi level it is lowest (0.55) at +0.85 eV."]}, "run_times": {"this_property": ["Our DFT code, r²SCAN single point with density of states (16 atoms, 243 k-points, 1,445-point k-mesh for the density of states, spin-polarised): 69 s on 16 vCPUs (AMD EPYC)."]}}